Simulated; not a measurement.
{"formula": "CaSi2B2O8", "space_group": "Pnma", "property": "relaxed structure and ground state", "method": {"name": "r²SCAN+D4", "program": "dft", "in_general": "The crystal is relaxed with density functional theory in a plane-wave PAW code, using r²SCAN+D4, with spin. That is r²SCAN, a meta-GGA functional, with the D4 correction for dispersion forces. DFT starts from a learned potential's guess (PET-MAD or PET-OMat) where that lies near the starting structure, and from the starting structure too where the guess goes far. A few collinear magnetic orders are tried wherever a moment survives, and the relaxation keeps the starting symmetry unless such an order lowers it. All this is at 0 K, for perfectly ordered crystals, without zero-point energy, spin–orbit coupling or a Hubbard U. D4 adds an attraction between pairs of atoms, whose strength goes by their elements, their numbers of neighbours and their estimated charges, and a term for triples. For many elements the pairs' strength can change abruptly with the number of neighbours, which put steps of up to 40 meV per atom in the energies of their measured crystals as we scaled the cells. Such steps turned up with Be, Na, Mg, K, Ca, Cr, Mn, Fe, Co, Ni, Rb, Sr, Tc, Ru, Pd, In, Sn, Cs, Ba, Eu, Re, Os, Tl and Pb, though seldom with some of them. Smaller ones, of up to about 7 meV per atom, also turned up with some of the other elements, most often Mo and W."}, "notes": ["The dispersion term of r²SCAN+D4 can change abruptly with an atom's number of neighbours. As we scaled measured crystals' cells, this put steps of up to 25 meV per atom in the energies of some with Ca. We didn't check this crystal or its elements' references for such a step. One could make its cell and energy wrong."], "values": {"volume_Å3_per_atom": 10.39, "density_g_per_cm3": 3.02, "formation_energy_eV_per_atom": -3.024, "band_gap_eV": 6.53, "least_direct_gap_eV": 6.53, "magnetic_order": "none"}, "structure": {"cell": {"a": 8, "b": 7.717, "c": 8.749}, "sites": [["Ca", "4c", 0.1165, 0.25, 0.0771], ["Si", "8d", 0.0521, 0.0558, 0.6926], ["B", "8d", 0.2429, 0.0795, 0.42], ["O", "4c", 0.3187, 0.25, 0.4295], ["O", "4c", 0.4836, 0.25, 0.8373], ["O", "8d", 0.1018, 0.0794, 0.3143], ["O", "8d", 0.125, 0.0431, 0.8656], ["O", "8d", 0.1937, 0.0038, 0.5687]], "relaxed_in": "r²SCAN+D4", "starting_structure": "a measured one from the Crystallography Open Database", "before_relaxation": {"space_group": "Pnma", "cell": {"a": 8.037, "b": 7.722, "c": 8.757}, "sites": [["Ca", "4c", 0.1145, 0.25, 0.0765], ["Si", "8d", 0.0533, 0.0557, 0.6925], ["B", "8d", 0.2411, 0.0794, 0.4192], ["O", "4c", 0.3162, 0.25, 0.4282], ["O", "4c", 0.4863, 0.25, 0.836], ["O", "8d", 0.1004, 0.0782, 0.3135], ["O", "8d", 0.1263, 0.0423, 0.865], ["O", "8d", 0.1929, 0.0032, 0.568]]}}, "measured": ["Measured at 298 K: a = 8.037 Å, b = 7.722 Å and c = 8.757 Å (Sugiyama and Takéuchi, Zeitschrift für Kristallographie 173, 293, 1985; COD 9011472). The relaxed volume is 0.6% smaller. In the measured cell, the relaxed fractional coordinates put every atom within 0.03 Å of its measured place."], "notes_on_the_results": {"notes": ["Relaxed CaSi₂B₂O₈: space group Pnma, 52 atoms in the primitive cell, 10.39 Å³ per atom, 3.02 g/cm³", "Neighbours: Ca has 7 O at 2.38 to 2.48 Å [2 more O at 3.02 Å]. Si has 4 O (1 at 1.61 and 3 at 1.62 Å) [SiO₄ tetrahedron]. B has 4 O at 1.45 to 1.50 Å. O1 has 2 B at 1.45 Å (130° apart) and 1 Ca at 2.38 Å. O2 has 2 Si at 1.62 Å (136° apart). O3, O4 and O5 have 1 B at 1.46 to 1.50 Å, 1 Si at 1.61 to 1.62 Å (B–O–Si 126 to 133°) and 1 Ca at 2.44 to 2.48 Å. The shortest Si–Si distance is 3.00 Å and Ca–Si 3.38 Å.", "Formation energy: −3.024 eV per atom, from fcc Ca (space group Fm-3m), Si (space group Fd-3m), α-rhombohedral B (space group R-3m) and O₂ molecules.", "Magnetism: no moments survive from a start with parallel spins.", "Band gap (r²SCAN+D4): 6.53 eV, direct, at Γ."]}, "run_times": {"this_calculation": ["The learned potential PET-MAD, first guess at the structure, which DFT may not use (52 atoms): 14 s on 4 vCPUs (Intel Xeon).", "r²SCAN+D4 single point, 2 runs (52 atoms): 13 s (3×3×3 k-mesh, spin-polarised) and 15 s (96 k-points) on 16 vCPUs (AMD EPYC).", "r²SCAN+D4 relaxation (52 atoms, 3×3×3 k-mesh, 7 steps): 27 s on 16 vCPUs (AMD EPYC).", "r²SCAN+D4 single point with band energies, 2 runs (52 atoms, 3×3×3 k-mesh): 7 s (bands at 4 k-points) and 17 s (bands at 42 k-points) on 16 vCPUs (AMD EPYC).", "Together these used 22 vCPU-minutes."]}}